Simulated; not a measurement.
{"formula": "AgNb14O36", "space_group": "Immm", "property": "Bader charges", "method": {"name": "r²SCAN, with Bader's analysis of the density", "program": "our DFT code", "known_error": "In our tests on over 100 crystals, our DFT code's and VASP's mean charges of an element differed by 0.01 e in the median, and by about 0.3 e at most, in perchlorates, where our DFT code's match a calculation with all the electrons."}, "notes": ["Sites are numbered by element in the order of the structure's list, and are given only where an element's atoms differ by 0.05 e or more.", "A Bader charge is not an oxidation state: in a salt it's usually smaller, and in an alloy it also counts how the atoms share the space.", "Our own script averages the atoms' charges, and gives any maximum of the density on a bond between two like atoms of a non-metal or metalloid to those atoms.", "Electrons between the atoms, as in an electride, count as an atom's unless the density has a maximum there.", "The remaining notes are on the crystal's structure and ground state.", "Without a U, r²SCAN can turn an insulating oxide or halide with moments into a metal.", "r²SCAN can give a metal moments that are too large, or that the real one lacks, and can choose the wrong order."], "caution": "The crystal's structure or ground state is in some doubt; see the notes after the results.", "structure": {"cell": {"a": 3.796, "b": 14.542, "c": 26.085}, "sites": [["Ag", "2a", 0, 0, 0], ["Nb", "4h", 0, 0.1828, 0.5], ["Nb", "4i", 0, 0, 0.1894], ["Nb", "4i", 0, 0, 0.3965], ["Nb", "8l", 0, 0.1913, 0.2933], ["Nb", "8l", 0, 0.3766, 0.3969], ["O", "4g", 0, 0.2967, 0], ["O", "4j", 0.5, 0, 0.0561], ["O", "4j", 0.5, 0, 0.164], ["O", "4j", 0.5, 0, 0.387], ["O", "8l", 0, 0.0933, 0.1167], ["O", "8l", 0, 0.0963, 0.232], ["O", "8l", 0, 0.0983, 0.4454], ["O", "8l", 0, 0.0993, 0.3382], ["O", "8l", 0, 0.2912, 0.2253], ["O", "8l", 0, 0.2928, 0.3405], ["O", "8l", 0, 0.299, 0.4487]], "relaxed_in": "r²SCAN", "starting_structure": "a calculated one from the Materials Project"}, "values": {"mean_charges_e": {"Ag": 0.94, "Nb": 2.88, "O": -1.15}, "charges_of_unlike_sites_e": {"Nb1": 2.94, "Nb2": 2.81, "Nb3": 2.97, "Nb4": 2.89, "Nb5": 2.84, "O1": -1.13, "O2": -1.12, "O3": -1.3, "O4": -1.12, "O5": -1.24, "O6": -1.1, "O7": -1.13, "O8": -1.08, "O9": -1.22, "O10": -1.14, "O11": -1.07}, "mean_basin_volumes_Å3": {"Ag": 21.6, "Nb": 9.4, "O": 15.2}}, "ground_state": {"method": "r²SCAN", "program": "our DFT code", "energy_above_hull_meV_per_atom": 19, "magnetic_order": "ferromagnetic", "kind_of_order_is_decided_in_this_method": false}, "notes_on_the_results": {"notes": ["The basins leave out 3% of the cell, where the density is under 0.001 electrons per bohr³.", "The remaining notes are on the crystal's structure and ground state.", "The magnetic order is undecided, since the lowest states are too close to rank with confidence.", "The gap depends on the order: in r²SCAN and on the same k-points, another state, with opposed spins and no net moment, has a gap of 0.38 eV.", "The ground state's Fermi level lies about 0.6 eV below a gap of about 1.7 eV, with 1 hole between them for every 51 atoms."]}, "run_times": {"this_property": ["Our DFT code, r²SCAN single point with Bader charges (51 atoms, 240 k-points, spin-polarised): 4.6 min on 16 vCPUs (AMD EPYC)."]}}